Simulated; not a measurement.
{"formula": "SrCu3Si", "space_group": "Imma", "property": "optical response and colour of a metal", "method": {"name": "r²SCAN", "program": "dft", "known_error": "In our tests on 21 metals, its reflectance near 633 nm missed the measured one by 4 percentage points in the median, but by 19 to 28 in copper, TiN and AuAl₂, and in an earlier test by 38 in VN."}, "notes": ["The spectrum is that of independent particles, without local fields or spin–orbit coupling. The free electrons' damping isn't calculated, but taken as 0.1 eV. The transitions between bands are smeared by 0.1 eV, and their lifetimes, which would smooth peaks and dips, are left out.", "A reflectance is a flat surface's at normal incidence, and the colour is that of its mirror reflection in daylight. They and ε are means over polarisations. The film is free-standing and has that mean ε, and the sunlight is AM1.5G. The sphere is far smaller than the wavelength, and a value for a range is a mean over photon energy.", "r²SCAN puts the filled d bands of Cu too high, so any transitions from them begin too low, in a true metal by some tenths of an eV.", "The lowest plasmon is taken as the first energy at which ε₁ rises through zero with an ε₂ under 2, or under 5 if that zero is sharp. The strongest peak of energy loss can lie far higher. Over 8 eV ε₁ often grazes zero, so the plasmon can be many eV wide, and another zero could have counted. Its energy hasn't been tested against measurement."], "structure": {"cell": {"a": 5.437, "b": 8.929, "c": 7.421}, "sites": [["Sr", "4e", 0, 0.25, 0.4258], ["Cu", "4e", 0, 0.25, 0.8816], ["Cu", "8g", 0.25, 0.5494, 0.25], ["Si", "4a", 0, 0, 0]], "relaxed_in": "r²SCAN", "starting_structure": "a calculated one from the Alexandria database"}, "values": {"unscreened_plasma_energy_of_free_electrons_eV": 3.86, "least_unscreened_plasma_energy_over_polarisations_eV": 3.48, "polarisation_of_plasmon_and_onset": "along b", "lowest_plasmon_eV": 12.2, "interband_onset_eV": null, "reflectance_percent": {"450 nm": 52, "550 nm": 57, "633 nm": 60, "650 nm": 61}, "permittivity_at_633_nm": {"ε1": -6.9, "ε2": 17}, "interband_ε2": {"0.5 eV": 42, "0.75 eV": 30, "1 eV": 28, "1.25 eV": 27, "1.5 eV": 25, "2 eV": 16, "3 eV": 10, "5 eV": 4.8}, "plasmonic_quality_−ε1/ε2_at_633_nm": 0.4, "colour_CIELAB": {"L*": 80, "a*": 1, "b*": 5, "C*": 5}, "sunlight_absorbed_by_an_opaque_piece_percent": 41, "daylight_through_a_10_nm_film_percent": 30, "width_of_hyperbolic_range_eV": 0.0, "absorption_of_a_small_sphere_in_water_um2_per_um3": {"400 to 700 nm": 21, "700 to 1350 nm": 5.7}, "mean_interband_ε2_from_800_to_2500_nm": 30}, "ground_state": {"method": "r²SCAN", "program": "dft", "energy_above_hull_meV_per_atom": 63, "magnetic_order": "none"}, "notes_on_the_results": {"notes": ["The free electrons' plasma energy is 3.86 eV (3.6 along a, 4.4 along b and 3.5 along c). The plasmon is given for light polarised along b, where the crystal conducts best. That polarisation's ε₁ first rises through zero at 1.22 eV, but with an ε₂ of 12 that is too damped to count as a plasmon. The lowest zero that is sharp, or has little loss, is the plasmon at 12.20 eV.", "For light polarised along b, the ε₂ of the transitions between bands is already over 1 at 0.3 eV, the lowest energy that is looked at, so no onset is given. A clear window, in which it stays under 1 just above the plasmon, is looked for only where the plasmon lies under 5 eV.", "At 633 nm, by axis, ε is −4.0 + 18i along a, −3.0 + 17i along b and −14 + 18i along c. Depending on the polarisation, it reflects 57% along a, 54% along b and 70% along c, a contrast of 15 points by the unrounded values.", "The absorption of a small sphere of it in water has no strong, clear peak between 0.5 and 5 eV, but rises to 74 μm² per μm³ by 5 eV. The sphere's plasmon needs ε₁ near −3.5 and a small ε₂.", "From 0.86 eV to 1.68 eV, ε₁ is negative for one polarisation and positive for another, and that is the widest of several such stretches. But to count as hyperbolic it has to be larger in size than ε₂ in both, and no such range is 0.05 eV wide. Within that stretch it comes nearest at 1.48 eV, where ε is −3.8 + 24i along a, 7.9 + 21i along b and −12 + 32i along c."]}, "run_times": {"this_property": ["r²SCAN single point with independent-particle optics (10 atoms, 360 k-points, 137 bands, k·p interpolation between the k-points): 2.5 min on 4 vCPUs (Intel Xeon)."]}}